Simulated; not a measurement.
{"formula": "EuRuTeO6", "space_group": "P-31c", "property": "magnetic ordering temperature, exchange couplings and magnons", "method": {"name": "r²SCAN+U (U = 5.4 eV on Eu) linear response, with a classical Monte Carlo", "program": "The DFT code and UppASD 6.0.2", "known_error": "Our tests had too few crystals with such spins to give its error."}, "notes": ["The spins are turned slightly, with all the electrons free to relax, and the energy is mapped on E = −Σ J e·e over pairs of unit vectors, so a positive J favours parallel spins.", "The response is on a k-mesh of 360 points, with 192 empty bands and a smearing of 0.1 eV.", "The Curie–Weiss temperature is much rougher than an ordering temperature, and can have the wrong sign where couplings compete.", "The values leave out spin–orbit coupling.", "The remaining notes are on the crystal's structure and ground state.", "r²SCAN can make the volume of a compound of divalent Eu 5% too small. It also binds trivalent Eu too weakly, by about 0.6 eV for each Eu atom beyond its usual error, in our test against measurement.", "The magnetic orders were compared without spin–orbit coupling, which is strong on Ru, and can change which is lowest.", "r²SCAN can give a metal moments that are too large, or that the real one lacks, and can choose the wrong order."], "caution": "Some of these results are doubtful; see the notes after them.", "structure": {"cell": {"a": 5.242, "c": 10.199}, "sites": [["Eu", "2b", 0, 0, 0], ["Ru", "2c", "1/3", "2/3", 0.25], ["Te", "2d", "2/3", "1/3", 0.25], ["O", "12i", 0.0087, 0.3727, 0.6441]], "relaxed_in": "r²SCAN", "starting_structure": "a calculated one from the Open Quantum Materials Database"}, "values": {"curie_temperature_K": null}, "ground_state": {"method": "r²SCAN", "program": "dft", "energy_above_hull_meV_per_atom": 15, "magnetic_order": "ferrimagnetic"}, "notes_on_the_results": {"notes": ["None of the figures below is given as a value, since its Eu has the moment of the trivalent ion, whose real orbital moment cancels its spin, so that the real crystal may lack the model's spins on Eu.", "An oxide or a halide without a gap is often a false metal, whose couplings can be far from the real crystal's.", "In this calculation it is a metal. Its spins are Eu 5.00 μB, with what they induce around them. The moment on Ru (0.94 μB) counts as induced, and not as a spin.", "The chief couplings in meV, each with the first atom's number of such neighbours: Eu–Eu +0.73 (2 at 5.10 Å), +1.09 (2 at 5.24 Å), +0.62 (4 at 5.24 Å), +0.84 (2 at 7.31 Å), +0.54 (4 at 7.31 Å), +0.23 (6 at 7.31 Å), +0.19 to +0.28 (6 at 9.08 Å), +0.21 (4 at 10.41 Å), +0.08 (8 at 10.41 Å), +0.18 (4 at 10.48 Å), +0.11 (2 at 10.48 Å).", "All of one atom's couplings add up to: Eu +13.9 meV. The model fades them out between 7 and 14 Å, and each sum is of the faded ones, though the chief couplings are given whole. Pairs that the crystal's symmetry relates have different couplings in this order, which no Heisenberg model on a rigid lattice would give. One cause may be that the order strains the cell, so that the pairs' lengths differ from those listed by up to 0.06 Å. The couplings are therefore averaged for all but the magnons, and then add up to: Eu +13.9 meV.", "In the model this order is stable against every small turn, so no spiral, canting or other order lies lower.", "In a classical Monte Carlo (UppASD) it orders at 48 K, against 54 K in mean field. The Curie–Weiss temperature is +54 K.", "Magnons, by UppASD's linear spin-wave theory without anisotropy: their band is 6.6 meV wide, and the stiffness D of ħω = Dq² is 45 meV Å², the geometric mean of three principal values that run from 31 to 61. That is an exchange stiffness A of 0.75 pJ/m. The higher magnons would be broadened by the electrons' spin flips.", "The remaining notes are on the crystal's structure and ground state.", "Its Eu has a moment of about 6 μB, which marks it as trivalent, or nearly so. The real trivalent ion has no moment in its ground state, since its orbital moment, which is left out here, cancels its spin. r²SCAN also puts its one empty majority-spin 4f level at or just above the Fermi level, which closes any real gap or makes it far too narrow.", "A distortion to a lower symmetry strains the crystal by up to 0.7% and shifts atoms by up to 0.02 Å, which is averaged out in the structure that is given.", "r²SCAN puts europium's filled 4f states too high, which often closes a gap, and then makes its magnetic order unreliable. In that functional the crystal's electrons nearly fill whole bands, so the real one may well be a semiconductor."]}, "run_times": {"this_property": ["r²SCAN+U single point (18 atoms, 60 k-points, spin-polarised, light settings): 4.3 min on 4 vCPUs (Intel Xeon).", "r²SCAN+U single point with exchange couplings (18 atoms, 360 k-points, spin-polarised): 41 min on 32 vCPUs (Intel Xeon).", "UppASD, classical Heisenberg Monte Carlo temperature scan with the model's ground state and spin waves (2 spins and 94 couplings per cell, supercells of some thousands of spins): 25 s on 16 vCPUs (AMD EPYC).", "Together these used 22 vCPU-hours."]}}